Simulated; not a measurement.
{"formula": "CoTe", "space_group": "P6_3/mmc", "property": "orbital make-up of the electronic states", "method": {"name": "r²SCAN, with Löwdin's projections of the states", "program": "our DFT code", "known_error": "In our tests on 61 crystals, our DFT code and VASP agreed within 0.05 eV on a centre and 1 point on a share nine times in ten, but another choice of orbitals often changes a share by 10 to 60% of itself, and typically moves a centre by 0.1 eV, or by 0.3 for an early metal's d and 0.7 for a metal's p."}, "notes": ["Our DFT code projects the states on free atoms' orbitals, made orthogonal by Löwdin's method, and our own script averages over energy, so counts and shares are approximate.", "A shell's centre is the mean energy of the middle 80% of its filled states, over all its element's atoms, and its marks are the means around their 10% and 90% points. Its count includes its share of the bonds, so a formally empty shell has one too.", "Energies are from the Fermi level, and states are counted down to −12 eV, or −17 for Te 5s and Te 5p. A shell may have gaps between its marks, so its centre is a mean and needn't be a level. Weight in a distant band can pull a mark far out, and the centre too.", "Densities of states are of both spins, and are converged to about 5%, except beside narrow peaks and in dips. Those at the Fermi level are averaged over about 0.1 eV, so beside a steep edge they take in its tail.", "The rest of the states lies in shells that aren't named, such as most elements' outer s, or in no orbital, as between the atoms. Most metals' empty p shells aren't projected on, so their neighbours' counts and shares take in part of that weight.", "These states are calculated without spin–orbit coupling, which would split Te 5p.", "The remaining notes are on the crystal's structure and ground state.", "A non-collinear magnetic order, of which none was calculated, may be lower.", "r²SCAN can give a metal moments that are too large, or that the real one lacks, and can choose the wrong order.", "r²SCAN puts the magnetic metals Cr, Fe and Co too low in energy beside many of their compounds, so this crystal's energy above the hull may be too high."], "caution": "The crystal's structure or ground state is in some doubt; see the notes after the results.", "values": {"filled_shells": {"Co 3d": {"electrons_per_atom": 7.9, "centre_eV": -2.06, "lower_mark_eV": -4.2, "upper_mark_eV": -0.8}, "Te 5s": {"electrons_per_atom": 1.8, "centre_eV": -12.31, "lower_mark_eV": -13.5, "upper_mark_eV": -8.2}, "Te 5p": {"electrons_per_atom": 4.4, "centre_eV": -4.24, "lower_mark_eV": -6.6, "upper_mark_eV": -1.2}}, "states_at_the_fermi_level_per_eV_per_atom": 0.31, "mean_states_per_eV_per_atom_in_ranges_from_the_fermi_level": {"−1.5 to 0 eV": 1.21, "−0.3 to 0 eV": 0.29, "0 to 0.3 eV": 0.52, "0 to 1.5 eV": 0.52}, "shares_at_the_fermi_level_percent": {"Co 3d": 67, "Te 5p": 29, "Te 5s": 1, "the rest": 4}, "states_at_the_fermi_level_per_eV_per_atom_of_its_element": {"Co 3d": 0.41, "Te 5s": 0.007, "Te 5p": 0.18}}, "structure": {"cell": {"a": 4.019, "c": 5.336}, "sites": [["Co", "2a", 0, 0, 0], ["Te", "2c", "1/3", "2/3", 0.25]], "relaxed_in": "r²SCAN", "starting_structure": "a calculated one from the Materials Project"}, "ground_state": {"method": "r²SCAN", "program": "our DFT code", "energy_above_hull_meV_per_atom": 86, "magnetic_order": "antiferromagnetic"}, "notes_on_the_results": {"notes": ["Within 1.5 eV of the Fermi level the density of states, per eV and atom and averaged over about 0.1 eV, is highest (2.30) at −1.25 eV. It stays above half of that from −2.48 to −0.68 eV. Within 1.5 eV of the Fermi level it is lowest (0.12) at +1.05 eV.", "The remaining notes are on the crystal's structure and ground state.", "In its magnetic order, a distortion strains the crystal by up to 1.2% and shifts atoms by up to 0.04 Å, which is averaged out in the structure that is given."]}, "run_times": {"this_property": ["Our DFT code, r²SCAN single point with density of states (8 atoms, 315 k-points, 1,920-point k-mesh for the density of states, spin-polarised): 34 s on 16 vCPUs (AMD EPYC)."]}}